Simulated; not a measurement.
{"formula": "C12H16K2N12O16Zn", "space_group": "C2/m", "property": "spin–orbit splittings at the band edges", "method": {"name": "r²SCAN with spin–orbit coupling", "program": "dft", "known_error": "In our tests on 11 semiconductors with no atom heavier than tellurium, r²SCAN's split-off energies were typically 5% under the measured ones (in Carrier and Wei, arXiv:cond-mat/0403409), while its gaps are usually too narrow, and its spin splittings have had only one test against measurement (Sakano et al., arXiv:1205.3005)."}, "notes": ["The bands, and so the gap, were made self-consistent with spin–orbit coupling, with no atom moved.", "The crystal has an inversion, which with time reversal keeps every level twofold, so no band's spins are split.", "Coordinates of k are in the reciprocal axes of the conventional cell.", "The remaining notes are on the crystal's structure and ground state.", "The gap in r²SCAN+rVV10 is typically 20 to 30% too narrow, by our tests."], "structure": {"cell": {"a": 11.671, "b": 15.881, "c": 6.767, "beta": 117.34}, "sites": [["K", "4i", 0.3541, 0, 0.1302], ["Zn", "2a", 0, 0, 0], ["C", "4g", 0, 0.3153, 0], ["C", "4h", 0, 0.3179, 0.5], ["C", "8j", 0.1021, 0.1841, 0.5092], ["C", "8j", 0.1042, 0.1808, 0.0151], ["O", "4g", 0, 0.3924, 0], ["O", "4h", 0, 0.3949, 0.5], ["O", "4i", 0.0921, 0, 0.7892], ["O", "4i", 0.1777, 0, 0.2976], ["O", "8j", 0.1983, 0.1474, 0.516], ["O", "8j", 0.2026, 0.1459, 0.0296], ["N", "4g", 0, 0.1376, 0], ["N", "4h", 0, 0.1413, 0.5], ["N", "8j", 0.1011, 0.2709, 0.5109], ["N", "8j", 0.1011, 0.2681, 0.0128], ["H", "8j", 0.0625, 0.0493, 0.6906], ["H", "8j", 0.1787, 0.2996, 0.0134], ["H", "8j", 0.1783, 0.3027, 0.5101], ["H", "8j", 0.1865, 0.0498, 0.3898]], "relaxed_in": "r²SCAN+rVV10", "starting_structure": "a measured one from the Crystallography Open Database"}, "values": {"r²SCAN_gap_without_the_coupling_eV": 4.98, "r²SCAN_gap_with_the_coupling_eV": 4.98, "valence_top_at": "near k = (0.5, 0, 0.08)", "conduction_bottom_at": "zone-boundary point k = (0, 1, 0)", "valence_spin_splitting_meV": 0, "valence_spin_splitting_coefficient_α_eV_Å": 0, "conduction_spin_splitting_meV": 0, "conduction_spin_splitting_coefficient_α_eV_Å": 0}, "ground_state": {"method": "r²SCAN+rVV10", "program": "dft", "energy_above_hull_meV_per_atom": 0, "magnetic_order": "none"}, "notes_on_the_results": {"notes": ["Without the coupling, neither edge is a threefold level that lies clear of the other bands, so no split-off energy is given."]}, "run_times": {"this_property": ["r²SCAN single point, 2 runs (59 atoms): 6 s (24 k-points) and 17 s (80 k-points) on 16 vCPUs (AMD EPYC).", "r²SCAN single point with band energies, 3 runs (59 atoms, 24 k-points): from 14 s (bands at 15 k-points) to 25 s (bands at 61 k-points) on 16 vCPUs (AMD EPYC), summing to 58 s.", "r²SCAN+SOC single point with band energies (59 atoms, 24 k-points, with a search for the band edges over many further k-points): 42 s on 16 vCPUs (AMD EPYC).", "Together these used 33 vCPU-minutes."]}}